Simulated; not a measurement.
{"formula": "CuPd5Te8", "space_group": "F-43m", "property": "plasma frequency and Fermi velocity", "method": {"name": "r²SCAN+rVV10", "program": "The DFT code and BoltzTraP2 26.3.1", "known_error": "In our tests on 28 metals, its plasma frequencies missed the measured ones by 13% in the median and were mostly too high, most of all in the magnets Fe and FeSn, at 1.7 and 2.6 times the measured."}, "notes": ["BoltzTraP2 interpolated the bands from 165 irreducible k-points. The sums over the Fermi surface are at 300 K, without spin–orbit coupling. The plasma frequency is Drude's, unscreened. All electrons are taken to have one mean free path λ, which isn't calculated. Correlations that make electrons heavier are left out."], "values": {"plasma_frequency_eV": 3.23, "rms_fermi_velocity_1e5_m_per_s": 4.05, "resistivity_times_mean_free_path_1e-16_ohm_m2": 20.5}, "structure": {"cell": {"a": 11.161}, "sites": [["Cu", "4a", 0, 0, 0], ["Pd", "4c", 0.25, 0.25, 0.25], ["Pd", "16e", 0.6253, 0.6253, 0.6253], ["Te", "16e", 0.3847, 0.3847, 0.3847], ["Te", "16e", 0.868, 0.868, 0.868]], "relaxed_in": "r²SCAN+rVV10", "starting_structure": "a calculated one from the Alexandria database"}, "ground_state": {"method": "r²SCAN+rVV10", "program": "dft", "energy_above_hull_meV_per_atom": 47, "magnetic_order": "none"}, "notes_on_the_results": {"notes": ["On their own k-mesh, these sums have 0.60 states per eV and atom at the Fermi level."]}, "run_times": {"this_property": ["r²SCAN+rVV10 single point with band energies (14 atoms, 5×5×5 k-mesh, bands at 16 k-points): 18 s on 4 vCPUs (AMD EPYC).", "r²SCAN+rVV10 single point with band energies, 6 runs (14 atoms, 5×5×5 k-mesh): from 16 s (bands at 35 k-points) to 1.8 min (bands at 320 k-points) on 16 vCPUs (Intel Xeon), summing to 6.2 min.", "BoltzTraP2, band interpolation and Boltzmann transport, 4 runs (14 atoms): from 4 s (7 bands, 16 irreducible k-points) to 5 s (8 bands, 165 irreducible k-points) on 4 vCPUs (AMD EPYC), summing to 17 s.", "Together these used 1.7 vCPU-hours."]}}